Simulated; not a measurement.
{"material": "amorphous In₈₈Zn₁₂ oxide", "nominal_atomic_percent": {"In": 36.07, "O": 59.02, "Zn": 4.92}, "how_its_cells_were_made": "The learned potential PET-MAD-S 1.6 cooled 6 melts of about 100 atoms (starting temperature 3100 to 3400 K) at 69 to 630 K/ps, with its pressure corrected to DFT's, to 45% of their starting temperature, and then to 300 K in a few ps. VASP, in r²SCAN+rVV10 without spin, then relaxed each glass's atoms and volume at 0 K. Springs kept the hot anions from pairing. So fast a quench leaves more disorder than a real glass has, and the composition may really crystallise or unmix.", "cell": "Number 1 of 6. One cell's values scatter about the glass's.", "atoms_in_the_cell": {"In": 36, "O": 59, "Zn": 5}, "structure": {"method": "A learned potential's quench, last relaxed in r²SCAN+rVV10 by our DFT code.", "cubic_cell_side_angstrom": 11.002, "positions_angstrom": {"In": [[4.0, 8.17, 6.22], [9.53, 10.0, 8.37], [9.38, 0.09, 0.38], [4.91, 6.13, 9.69], [8.26, 5.85, 2.4], [4.11, 1.38, 6.23], [10.68, 10.71, 3.46], [5.96, 3.84, 7.4], [6.41, 0.31, 8.75], [1.93, 8.32, 3.28], [0.44, 3.02, 0.78], [9.54, 7.98, 5.09], [5.55, 3.28, 3.79], [1.03, 1.41, 8.94], [4.75, 9.18, 0.6], [8.88, 2.44, 3.44], [7.7, 6.98, 7.83], [1.9, 1.78, 3.33], [4.02, 10.47, 3.37], [7.63, 9.61, 2.76], [7.4, 7.92, 10.72], [6.85, 9.96, 5.74], [10.17, 5.48, 10.26], [9.37, 4.43, 6.89], [0.58, 6.82, 7.43], [5.12, 6.68, 2.69], [3.57, 9.31, 8.78], [1.09, 9.92, 6.19], [0.12, 5.25, 3.76], [0.58, 2.37, 6.09], [6.31, 1.16, 1.02], [3.55, 1.58, 10.84], [1.33, 9.96, 0.27], [1.97, 6.57, 0.22], [3.12, 5.07, 4.97], [2.31, 4.23, 8.36]], "O": [[9.55, 4.26, 2.77], [9.6, 6.05, 8.32], [2.08, 2.92, 9.97], [0.15, 3.4, 7.88], [7.52, 7.92, 5.91], [1.83, 6.37, 3.89], [5.83, 1.73, 7.27], [4.71, 6.74, 4.94], [4.07, 4.87, 3.07], [1.44, 3.59, 4.48], [2.52, 0.04, 9.75], [2.15, 8.59, 7.39], [7.94, 8.76, 8.9], [1.12, 6.01, 9.35], [4.69, 7.54, 8.12], [3.83, 1.41, 4.16], [5.31, 9.86, 9.7], [10.36, 5.93, 5.72], [8.96, 6.74, 0.55], [3.93, 8.45, 2.46], [8.78, 10.02, 4.51], [7.08, 7.57, 2.91], [2.19, 5.59, 6.79], [2.92, 9.42, 4.88], [7.28, 5.28, 6.57], [7.14, 2.1, 4.52], [0.31, 8.97, 4.45], [5.56, 7.23, 0.55], [6.0, 10.23, 3.9], [9.83, 6.96, 3.26], [2.41, 2.03, 7.23], [0.96, 0.65, 4.94], [8.0, 3.11, 7.86], [9.66, 9.71, 1.92], [6.71, 5.07, 3.52], [4.42, 0.15, 1.35], [4.42, 4.41, 8.6], [3.6, 5.38, 0.13], [0.03, 0.27, 7.54], [7.0, 9.79, 0.78], [8.34, 0.68, 9.69], [5.45, 2.89, 1.76], [10.49, 9.56, 10.25], [9.67, 3.54, 10.71], [10.42, 8.57, 6.99], [6.97, 6.11, 9.54], [5.53, 1.68, 10.17], [1.74, 10.56, 2.37], [4.61, 3.63, 5.67], [8.17, 1.1, 1.87], [9.59, 2.74, 5.51], [2.46, 2.55, 1.49], [1.04, 8.05, 1.36], [0.55, 5.15, 0.99], [2.91, 8.48, 10.62], [0.2, 1.07, 10.93], [4.85, 10.19, 6.75], [7.92, 10.98, 7.16], [10.78, 1.73, 2.67]], "Zn": [[6.63, 6.3, 5.06], [10.18, 7.89, 1.55], [7.92, 1.78, 6.31], [3.84, 3.99, 1.39], [8.76, 2.54, 9.46]]}}, "density": {"method": "The volume that VASP's r²SCAN+rVV10 gave after the learned potential's quench.", "known_error": "It was 4% from the measured density (root mean square) in 45 oxide glasses and dense films.", "g_per_cm3": 6.74}, "thermal_conductivity": {"method": "Calculated by the harmonic theory of Allen and Feldman, in r²SCAN+rVV10 without spin, by our plane-wave PAW DFT code. That relaxed the cell's atoms again at its volume, to 0.003 eV/Å, and found its force constants by perturbation theory, at 500 eV and Γ. They were interpolated to 4×4×4 wavevectors, with the long-ranged forces of the Born charges. A mode's diffusivity sums its couplings to the others by the heat flux, and we gave that sum's delta function a Gaussian's standard deviation of 0.96 meV, which is four spacings of the lower half of the modes. The modes have Bose–Einstein statistics, and the structure is frozen at every temperature. Anharmonicity, the long free paths of sound waves, any electrons' heat and a film's interfaces are left out.", "known_error": "It usually reads low, and it failed its check on films. For about 55 bulk oxide glasses at room temperature, it gave a median 0.8 of the measured value, and 0.65 to 1.1 for eight in ten. About a quarter of those were measured as diffusivities, which we multiplied by our own heat capacities. For 19 oxide and nitride films the median was 0.8 too, but that range was 0.5 to 1.6, and it predicted the changes between one laboratory's films no better than assuming none. In–Zn and In–Ga–Zn oxides read 0.45 to 0.75, and no oxide of Hf or Zr could be checked. Other temperatures are nearly unchecked, and the cold values can be much lower still, as Si₃N₄'s was at 100 K.", "at_300_k_w_per_m_k": 0.769, "along_x_y_and_z_at_300_k_w_per_m_k": [0.781, 0.719, 0.808], "by_temperature_w_per_m_k": {"100 K": 0.444, "150 K": 0.576, "200 K": 0.666, "250 K": 0.728, "300 K": 0.769, "400 K": 0.819, "500 K": 0.846, "600 K": 0.862}}, "dielectric_response": {"method": "Perturbation theory in r²SCAN+rVV10 by our DFT code, on a shifted 2×2×2 mesh, with the ions' part from the harmonic modes at Γ. One soft mode can dominate that part in a cell.", "known_error": "These weren't themselves checked against measurements. In 356 oxide cells both constants were a median 2% above those of a method in VASP, whose static constant erred by about 25% against measured oxides. That one was 1.6 to 1.8 times too high for five of nine films with much La or Zr, and only 0.4 to 0.6 of the four highest measured constants, those of Nb₂O₅, SrTa₂O₆, LaLuO₃ and a bismuth borate.", "electronic_dielectric_constant": 4.57, "static_dielectric_constant": 15.9, "mean_born_charges_e": {"In": 3.24, "O": -2.16, "Zn": 2.11}}, "notes_on_the_results": {"remarks": ["2 of the 6 melts showed Bragg peaks at first, and ended amorphous only when cooled again, faster."]}, "run_times": ["r²SCAN+rVV10 relaxation, perturbation theory with a field and Allen–Feldman sums in our DFT code (100 atoms): 696 s on 16 vCPUs (AMD EPYC)."]}